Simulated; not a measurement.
{"formula": "Cs3SmHo2S6", "space_group": "C2/m", "property": "electric field gradients and quadrupole couplings", "method": {"name": "r²SCAN+rVV10", "program": "our DFT code", "known_error": "In our tests on 74 crystals, 83 quadrupole couplings of various elements lay typically 10% from the measured ones, and within 25% four times in five, though small ones can be far off."}, "notes": ["The gradients are for atoms at rest. Vzz is the tensor's principal value of largest size. A coupling is the size of eQVzz/h, for the isotope's tabulated quadrupole moment Q (Stone, IAEA, INDC(NDS)-0833, 2021). A site's number counts its element's sites in the structure's order.", "Any hyperfine field from the 4f moments of Sm and Ho is left out.", "The remaining notes are on the crystal's structure and ground state.", "Sm and Ho are calculated as trivalent, with their 4f electrons held in the core, so those moments and levels are left out. Their PAW files are pslibrary's, regenerated with an added f projector that was set by agreement with VASP.", "Sm's empty 4f level may really lie below the conduction band, and narrow the gap.", "The gap in r²SCAN+rVV10 is usually too narrow, unless a real 4f level lies inside it."], "caution": "Some of these results are doubtful; see the notes after them.", "structure": {"cell": {"a": 7.051, "b": 12.213, "c": 8.362, "beta": 106.32}, "sites": [["Cs", "2a", 0, 0, 0], ["Cs", "4g", 0, 0.3346, 0], ["Sm", "2d", 0, 0.5, 0.5], ["Ho", "4h", 0, 0.1667, 0.5], ["S", "4i", 0.2209, 0, 0.683], ["S", "8j", 0.2312, 0.3299, 0.6837]], "relaxed_in": "r²SCAN+rVV10", "starting_structure": "a calculated one from the Alexandria database"}, "values": {"sites": {"Cs1": {"Vzz_1e21_V_per_m2": -17.8, "asymmetry": 0.02, "isotope": "133Cs", "quadrupole_coupling_size_MHz": 1.48, "highest_NQR_line_MHz": 0.316}, "Cs2": {"Vzz_1e21_V_per_m2": -17.7, "asymmetry": 0.01, "isotope": "133Cs", "quadrupole_coupling_size_MHz": 1.47, "highest_NQR_line_MHz": 0.315}, "Sm": {"Vzz_1e21_V_per_m2": null}, "Ho": {"Vzz_1e21_V_per_m2": null}, "S1": {"Vzz_1e21_V_per_m2": -0.36, "asymmetry": 0.88, "Vzz_axis": "at 79° to its shortest bond (to Ho)", "isotope": "33S", "quadrupole_coupling_size_MHz": 0.6, "highest_NQR_line_MHz": 0.337}, "S2": {"Vzz_1e21_V_per_m2": -0.34, "asymmetry": 0.78, "Vzz_axis": "at 80° to its shortest bond (to Ho)", "isotope": "33S", "quadrupole_coupling_size_MHz": 0.577, "highest_NQR_line_MHz": 0.316}}}, "ground_state": {"method": "r²SCAN+rVV10", "program": "our DFT code", "energy_above_hull_meV_per_atom": 4, "magnetic_order_without_4f_moments": "none"}, "notes_on_the_results": {"notes": ["In 10²¹ V/m², Vzz comes out as +5.82 (asymmetry 0.04) at Sm and +4.37 (asymmetry 0.04) at Ho. That isn't given as a value, since the 4f electrons are frozen as a round shell, which leaves out their own gradient.", "By Löwdin's projections, S1's p orbital along the axis of Vzz holds 1.59 electrons, and the two across it 1.60 each on average; S2's p orbital along the axis of Vzz holds 1.59 electrons, and the two across it 1.60 each on average. These counts move charge from anions to cations, so they compare only between sites with like neighbours, and to about 0.03 electron. In our tests an imbalance of under 0.2 electron followed the gradient poorly.", "Where the asymmetry is near 1, Vzz's sign and axis say little."]}, "run_times": {"this_property": ["Our DFT code, r²SCAN+rVV10 single point with electric field gradients (12 atoms, 108 k-points): 6 s on 16 vCPUs (AMD EPYC).", "Our DFT code, r²SCAN+rVV10 single point (12 atoms, 108 k-points): 12 s on 16 vCPUs (Intel Xeon).", "Together these used 4.8 vCPU-minutes."]}}